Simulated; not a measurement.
{"formula": "GeSi15", "space_group": "P1", "property": "elastic stiffness", "method": {"name": "r²SCAN, from the stresses under strains of about 1% with the atoms relaxed, at 0 K", "program": "dft", "known_error": "In our tests of r²SCAN on semiconductors and insulators without moments, the bulk modulus was typically 6% from the measured one (167 crystals), and the shear modulus 4%, mostly too high (57)."}, "notes": ["The constants are the independent ones, in Voigt's notation, with x along a and y in the plane of a and b.", "The first three moduli are a polycrystal's, as Hill's means of Reuss's and Voigt's bounds, and they give the sound speeds and the Debye temperature. The hydrostatic bulk modulus is a single crystal's, in the limit of zero pressure. The minimum conductivity is Cahill's estimate of what vibrations alone would carry in the same solid fully disordered, at high temperature, and isn't the crystal's.", "An elastically stable crystal can still have unstable vibrations."], "values": {"bulk_modulus_GPa": 95.4, "shear_modulus_GPa": 68.0, "young_modulus_GPa": 165, "poisson_ratio": 0.21, "elastically_stable": true, "elastic_constants_GPa": {"C11": 176, "C12": 54.1, "C13": 56.5, "C22": 196, "C23": 36.0, "C33": 194, "C44": 56.5, "C55": 76.9, "C66": 74.6, "C14": -5.0, "C15": -8.4, "C16": -10.6, "C24": -3.3, "C25": 5.2, "C26": 6.6, "C34": 8.3, "C35": 3.2, "C36": 4.1, "C45": 4.1, "C46": 5.2, "C56": -5.0}, "density_g_per_cm3": 2.52, "hydrostatic_bulk_modulus_GPa": 95.4, "bulk_modulus_bounds_GPa": [95.4, 95.4], "shear_modulus_bounds_GPa": [66.5, 69.5], "universal_anisotropy_index": 0.23, "bulk_over_shear_modulus": 1.4, "young_moduli_along_x_y_z_GPa": [145, 175, 171], "linear_compressibilities_along_x_y_z_per_TPa": [3.49, 3.49, 3.49], "longitudinal_sound_speed_km_per_s": 8.59, "transverse_sound_speed_km_per_s": 5.19, "mean_sound_speed_km_per_s": 5.74, "debye_temperature_K": 626, "minimum_lattice_thermal_conductivity_W_per_m_K": 1.4}, "structure": {"cell": {"a": 8.628, "b": 9.451, "c": 9.45, "alpha": 70.53, "beta": 68.59, "gamma": 68.58}, "sites": [["Ge", "1a", 0, 0, 0], ["Ge", "1a", 0.2509, 0.3141, 0.8117], ["Si", "1a", 0.0006, 0.7513, 0.7488], ["Si", "1a", 0.0007, 0.0014, 0.7457], ["Si", "1a", 0.0007, 0.7504, 0.4994], ["Si", "1a", 0.25, 0.0633, 0.3113], ["Si", "1a", 0.2501, 0.3132, 0.5586], ["Si", "1a", 0.2512, 0.0629, 0.5605], ["Si", "1a", 0.2506, 0.5631, 0.0625], ["Si", "1a", 0.2512, 0.5674, 0.8116], ["Si", "1a", 0.2509, 0.8128, 0.3128], ["Si", "1a", 0.254, 0.8108, 0.0634], ["Si", "1a", 0.5003, 0.1252, 0.1252], ["Si", "1a", 0.5004, 0.3755, 0.124], ["Si", "1a", 0.5001, 0.6249, 0.3754], ["Si", "1a", 0.5, 0.3757, 0.3737], ["Si", "1a", 0.5008, 0.8763, 0.6247], ["Si", "1a", 0.5016, 0.6266, 0.6242], ["Si", "1a", 0.5016, 0.875, 0.8746], ["Si", "1a", 0.504, 0.1233, 0.8754], ["Si", "1a", 0.7469, 0.9364, 0.1905], ["Si", "1a", 0.7496, 0.4391, 0.9369], ["Si", "1a", 0.7494, 0.1887, 0.4371], ["Si", "1a", 0.7493, 0.6875, 0.1875], ["Si", "1a", 0.7506, 0.9382, 0.438], ["Si", "1a", 0.7506, 0.1888, 0.6863], ["Si", "1a", 0.7508, 0.4383, 0.6869], ["Si", "1a", 0.7511, 0.6883, 0.9367], ["Si", "1a", 0.997, 0.2532, 0.0022], ["Si", "1a", 0.9994, 0.2514, 0.2508], ["Si", "1a", 1, 0.5011, 0.4987], ["Si", "1a", 0.9998, 0.5014, 0.2493]], "relaxed_in": "r²SCAN", "starting_structure": "a calculated one from the Open Quantum Materials Database"}, "ground_state": {"method": "r²SCAN", "program": "dft", "energy_above_hull_meV_per_atom": 2, "magnetic_order": "none"}, "notes_on_the_results": {"notes": ["The remaining notes are on the crystal's structure and ground state.", "At its size, the gap in r²SCAN is typically 20 to 40% too narrow, by our tests, and can be under half the real one."]}, "run_times": {"this_property": ["r²SCAN relaxation in a fixed cell for the elastic constants, 12 runs (32 atoms, 80 k-points, 4 steps): 67 to 96 s each on 16 vCPUs (AMD EPYC), summing to 17 min."]}}